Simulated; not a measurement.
{"formula": "LaRuRhGa2", "space_group": "I-4m2", "property": "orbital make-up of the electronic states", "method": {"name": "r²SCAN, with Löwdin's projections of the states", "program": "our DFT code", "known_error": "In our tests on 61 crystals, our DFT code and VASP agreed within 0.05 eV on a centre and 1 point on a share nine times in ten, but another choice of orbitals often changes a share by 10 to 60% of itself, and typically moves a centre by 0.1 eV, or by 0.3 for an early metal's d and 0.7 for a metal's p."}, "notes": ["Our DFT code projects the states on free atoms' orbitals, made orthogonal by Löwdin's method, and our own script averages over energy, so counts and shares are approximate.", "A shell's centre is the mean energy of the middle 80% of its filled states, over all its element's atoms, and its marks are the means around their 10% and 90% points. Its count includes its share of the bonds, so a formally empty shell has one too.", "Energies are from the Fermi level, and states are counted down to −12 eV, or −17 for La 5d, Ga 4s and Ga 4p. A shell may have gaps between its marks, so its centre is a mean and needn't be a level. Weight in a distant band can pull a mark far out, and the centre too.", "Densities of states are of both spins, and are converged to about 5%, except beside narrow peaks and in dips. Those at the Fermi level are averaged over about 0.1 eV, so beside a steep edge they take in its tail.", "The rest of the states lies in shells that aren't named, such as most elements' outer s, or in no orbital, as between the atoms. Most metals' empty p shells aren't projected on, so their neighbours' counts and shares take in part of that weight.", "The d shell of La is wide enough to take in part of the neighbours' states, so its weight in the filled states and at the Fermi level can be too high.", "The f shell of La is empty in the free atom, so its count is mixed in from other states, and its weight in the filled states and at the Fermi level depends much on the projection."], "structure": {"cell": {"a": 4.419, "c": 9.624}, "sites": [["La", "2a", 0, 0, 0], ["Ru", "2c", 0, 0.5, 0.25], ["Rh", "2d", 0, 0.5, 0.75], ["Ga", "4e", 0, 0, 0.3638]], "relaxed_in": "r²SCAN", "starting_structure": "a calculated one from the Alexandria database"}, "values": {"filled_shells": {"La 5d": {"electrons_per_atom": 1.9, "centre_eV": -2.8, "lower_mark_eV": -6.8, "upper_mark_eV": -0.8}, "La 4f": {"electrons_per_atom": 0.2, "centre_eV": -1.8, "lower_mark_eV": -4.2, "upper_mark_eV": -0.5}, "Ru 4d": {"electrons_per_atom": 7.5, "centre_eV": -1.95, "lower_mark_eV": -4.0, "upper_mark_eV": -0.8}, "Rh 4d": {"electrons_per_atom": 8.4, "centre_eV": -2.5, "lower_mark_eV": -4.1, "upper_mark_eV": -1.2}, "Ga 4s": {"electrons_per_atom": 1.1, "centre_eV": -6.96, "lower_mark_eV": -8.2, "upper_mark_eV": -3.5}, "Ga 4p": {"electrons_per_atom": 2.1, "centre_eV": -2.77, "lower_mark_eV": -5.5, "upper_mark_eV": -0.7}}, "states_at_the_fermi_level_per_eV_per_atom": 0.33, "mean_states_per_eV_per_atom_in_ranges_from_the_fermi_level": {"−1.5 to 0 eV": 0.8, "−0.3 to 0 eV": 0.21, "0 to 0.3 eV": 0.5, "0 to 1.5 eV": 0.63}, "shares_at_the_fermi_level_percent": {"La 5d": 33, "Ga 4p": 25, "Ru 4d": 23, "Rh 4d": 8, "Ga 4s": 3, "La 4f": 2, "the rest": 6}, "states_at_the_fermi_level_per_eV_per_atom_of_its_element": {"La 5d": 0.55, "La 4f": 0.04, "Ru 4d": 0.38, "Rh 4d": 0.13, "Ga 4s": 0.021, "Ga 4p": 0.21}}, "ground_state": {"method": "r²SCAN", "program": "our DFT code", "energy_above_hull_meV_per_atom": 0, "magnetic_order": "none"}, "notes_on_the_results": {"notes": ["Within 1.5 eV of the Fermi level the density of states, per eV and atom and averaged over about 0.1 eV, is highest (1.41) at −1.30 eV. Within 1.5 eV of the Fermi level it is lowest (0.20) at −0.15 eV."]}, "run_times": {"this_property": ["Our DFT code, r²SCAN single point with density of states (5 atoms, 9×9×9 k-mesh, 16×16×16 k-mesh for the density of states): 70 s on 4 vCPUs (AMD EPYC)."]}}